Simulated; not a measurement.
{"formula": "La2Rh3PtAs4", "space_group": "P-4m2", "property": "electric field gradients and quadrupole couplings", "method": {"name": "r²SCAN", "program": "dft", "known_error": "In our tests on 74 crystals, none a known magnet or with a U, 83 quadrupole couplings lay typically 10% from the measured ones, but small ones can be far off, and in four salts with nearly degenerate d orbitals Fe's Mössbauer splittings were mostly 1.6 to 3 times too large."}, "notes": ["The gradients are for atoms at rest. Vzz is the tensor's principal value of largest size. A coupling is the size of eQVzz/h, for the isotope's tabulated quadrupole moment Q (Stone, IAEA, INDC(NDS)-0833, 2021). A site's number counts its element's sites in the structure's order.", "Spin–orbit coupling is left out, which can move the gradients at and beside Pt. In our tests it moved some heavy elements' by next to nothing, and Bi's in Bi₂Se₃ by over half.", "The gradients are those of the magnetic state, whose order, uneven filling of the orbitals or slight distortion can give a site a gradient or an asymmetry that the structure's symmetry forbids. Where it makes a site's atoms differ, the largest is given. An NQR line leaves out the hyperfine field of that order, which would split it.", "The remaining notes are on the crystal's structure and ground state.", "The magnetic orders were compared without spin–orbit coupling, which is strong on Rh, and can change which is lowest."], "caution": "Some of these results are doubtful; see the notes after them.", "structure": {"cell": {"a": 4.366, "c": 9.892}, "sites": [["La", "2g", 0, 0.5, 0.2543], ["Rh", "1a", 0, 0, 0], ["Rh", "2g", 0, 0.5, 0.6139], ["Pt", "1b", 0.5, 0.5, 0], ["As", "1c", 0.5, 0.5, 0.5], ["As", "1d", 0, 0, 0.5], ["As", "2g", 0, 0.5, 0.8612]], "relaxed_in": "r²SCAN", "starting_structure": "a calculated one from the Alexandria database"}, "values": {"sites": {"La": {"Vzz_1e21_V_per_m2": -0.62, "asymmetry": 0.33, "isotope": "139La", "quadrupole_coupling_size_MHz": 3.08, "highest_NQR_line_MHz": 0.652}, "Rh1": {"Vzz_1e21_V_per_m2": -5.4, "asymmetry": 0.0}, "Rh2": {"Vzz_1e21_V_per_m2": -3.09, "asymmetry": 0.01}, "Pt": {"Vzz_1e21_V_per_m2": null}, "As1": {"Vzz_1e21_V_per_m2": -8.3, "asymmetry": 0.0, "Vzz_axis": "along c", "isotope": "75As", "quadrupole_coupling_size_MHz": 62.4, "highest_NQR_line_MHz": 31.2}, "As2": {"Vzz_1e21_V_per_m2": -8.36, "asymmetry": 0.0, "Vzz_axis": "along c", "isotope": "75As", "quadrupole_coupling_size_MHz": 62.8, "highest_NQR_line_MHz": 31.4}, "As3": {"Vzz_1e21_V_per_m2": 3.08, "asymmetry": 0.52, "Vzz_axis": "at right angles to c", "isotope": "75As", "quadrupole_coupling_size_MHz": 23.1, "highest_NQR_line_MHz": 12.1}}}, "ground_state": {"method": "r²SCAN", "program": "dft", "energy_above_hull_meV_per_atom": 34, "magnetic_order": "antiferromagnetic", "kind_of_order_is_decided_in_this_method": false}, "notes_on_the_results": {"notes": ["In 10²¹ V/m², Vzz comes out as −9.24 (asymmetry 0.00) at Pt. That isn't given as a value, since it's what is left of large parts that cancel, on which our codes have disagreed.", "By Löwdin's projections, As1's p orbital along the axis of Vzz holds 1.27 electrons, and the two across it 1.11 each on average; As2's p orbital along the axis of Vzz holds 1.27 electrons, and the two across it 1.11 each on average; As3's p orbital along the axis of Vzz holds 1.20 electrons, and the two across it 1.20 each on average. These counts move charge from anions to cations, so they compare only between sites with like neighbours, and to about 0.03 electron. In our tests an imbalance of under 0.2 electron followed the gradient poorly.", "At La, Rh1 and Rh2, a coarser mesh of k-points may change the gradient by up to a quarter, or by 0.04 × 10²¹ V/m² where it is small.", "The remaining notes are on the crystal's structure and ground state.", "The magnetic order is undecided, since the lowest states are too close to rank with confidence. DFT often gives a metal weak moments that the real one lacks, so this one's may not be real."]}, "run_times": {"this_property": ["r²SCAN single point with electric field gradients, 2 runs (20 atoms, spin-polarised): 55 s (256 k-points) and 98 s (484 k-points) on 16 vCPUs (AMD EPYC).", "r²SCAN single point (20 atoms, 256 k-points, spin-polarised): 74 s on 16 vCPUs (AMD EPYC).", "Together these used 61 vCPU-minutes."]}}